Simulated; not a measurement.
{"formula": "BaLaSn", "space_group": "I4/mmm", "property": "orbital make-up of the electronic states", "method": {"name": "r²SCAN, with Löwdin's projections of the states", "program": "our DFT code", "known_error": "In our tests on 61 crystals, our DFT code and VASP agreed within 0.05 eV on a centre and 1 point on a share nine times in ten, but another choice of orbitals often changes a share by 10 to 60% of itself, and typically moves a centre by 0.1 eV, or by 0.3 for an early metal's d and 0.7 for a metal's p."}, "notes": ["Our DFT code projects the states on free atoms' orbitals, made orthogonal by Löwdin's method, and our own script averages over energy, so counts and shares are approximate.", "A shell's centre is the mean energy of the middle 80% of its filled states, over all its element's atoms, and its marks are the means around their 10% and 90% points. Its count includes its share of the bonds, so a formally empty shell has one too.", "Energies are from the Fermi level, and states are counted down to −12 eV, or −17 for Ba 5p, La 5d, Sn 5s and Sn 5p. A shell may have gaps between its marks, so its centre is a mean and needn't be a level. Weight in a distant band can pull a mark far out, and the centre too.", "Densities of states are of both spins, and are converged to about 5%, except beside narrow peaks and in dips. Those at the Fermi level are averaged over about 0.1 eV, so beside a steep edge they take in its tail.", "The rest of the states lies in shells that aren't named, such as most elements' outer s, or in no orbital, as between the atoms. Most metals' empty p shells aren't projected on, so their neighbours' counts and shares take in part of that weight.", "The empty d shell of Ba is projected on for the shares, and not for the counts.", "The d shells of Ba and La are wide enough to take in part of the neighbours' states, so their weight in the filled states and at the Fermi level can be too high.", "The f shell of La is empty in the free atom, so its count is mixed in from other states, and its weight in the filled states and at the Fermi level depends much on the projection.", "These states are calculated without spin–orbit coupling, which would split Ba 5p and Sn 5p."], "structure": {"cell": {"a": 5.097, "c": 18.667}, "sites": [["Ba", "4e", 0, 0, 0.1799], ["La", "4c", 0, 0.5, 0], ["Sn", "4e", 0, 0, 0.3781]], "relaxed_in": "r²SCAN", "starting_structure": "a calculated one from the Alexandria database"}, "values": {"filled_shells": {"Ba 5p": {"electrons_per_atom": 6.0, "centre_eV": -14.1, "lower_mark_eV": -14.2, "upper_mark_eV": -14.0}, "La 5d": {"electrons_per_atom": 2.2, "centre_eV": -1.17, "lower_mark_eV": -4.4, "upper_mark_eV": -0.3}, "La 4f": {"electrons_per_atom": 0.1, "centre_eV": -0.7, "lower_mark_eV": -2.4, "upper_mark_eV": -0.2}, "Sn 5s": {"electrons_per_atom": 1.5, "centre_eV": -6.54, "lower_mark_eV": -6.8, "upper_mark_eV": -5.8}, "Sn 5p": {"electrons_per_atom": 3.7, "centre_eV": -1.15, "lower_mark_eV": -2.0, "upper_mark_eV": -0.4}}, "states_at_the_fermi_level_per_eV_per_atom": 0.5, "mean_states_per_eV_per_atom_in_ranges_from_the_fermi_level": {"−1.5 to 0 eV": 1.08, "−0.3 to 0 eV": 0.68, "0 to 0.3 eV": 0.63, "0 to 1.5 eV": 1.01}, "shares_at_the_fermi_level_percent": {"La 5d": 52, "Sn 5p": 19, "Ba 5d": 16, "La 4f": 6, "the rest": 8}, "states_at_the_fermi_level_per_eV_per_atom_of_its_element": {"Ba 5d": 0.24, "La 5d": 0.77, "La 4f": 0.084, "Sn 5s": 0.007, "Sn 5p": 0.28}}, "ground_state": {"method": "r²SCAN", "program": "our DFT code", "energy_above_hull_meV_per_atom": 30, "magnetic_order": "none"}, "notes_on_the_results": {"notes": ["Within 1.5 eV of the Fermi level the density of states, per eV and atom and averaged over about 0.1 eV, is highest (1.94) at +0.95 eV. It stays above half of that from +0.58 to +1.23 eV. Within 1.5 eV of the Fermi level it is lowest (0.38) at −0.05 eV."]}, "run_times": {"this_property": ["Our DFT code, r²SCAN single point with density of states, 2 runs (6 atoms, 7×7×7 k-mesh, 14×14×14 k-mesh for the density of states): 21 to 23 s each on 16 vCPUs (AMD EPYC).", "Of these, the runs added for the analysis of the shells (methods run: r²SCAN) used 6.1 vCPU-minutes.", "Of these, the runs added for the analysis of the Fermi level (methods run: r²SCAN) used 5.6 vCPU-minutes.", "A calculation may also rest on runs that weren't added for it."]}}